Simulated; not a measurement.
{"formula": "BaCo2Ga2", "space_group": "Fddd", "property": "magnetic moments under pressure", "method": {"name": "r²SCAN, from cells of slightly less and more volume with the shape and atoms relaxed, at 0 K", "program": "dft", "known_error": "In our tests of r²SCAN on three strongly magnetic metals, the net moment's fall with pressure was within 12% of the measured one in two of them, but three times too small in YFe₂, and in 29 crystals whose d ln m/d ln V was 1 or more, another meta-GGA found no magnetic order in half, and typically differed by a factor of two in the rest."}, "notes": ["The remaining notes are on the crystal's structure and ground state.", "r²SCAN puts the magnetic metals Cr, Fe and Co too low in energy beside many of their compounds, so one that has been made can seem unstable, most of all where that element is among its competing phases.", "r²SCAN can give a metal moments that are too large, or that the real one lacks, and can choose the wrong order."], "values": {"log_moment_slope_with_log_volume": 2.39, "hydrostatic_bulk_modulus_GPa": 51.4}, "structure": {"origin_choice": 2, "cell": {"a": 6.137, "b": 10.593, "c": 12.384}, "sites": [["Ba", "8a", 0.125, 0.125, 0.125], ["Co", "16g", 0.125, 0.125, 0.5081], ["Ga", "16f", 0.125, 0.445, 0.125]], "relaxed_in": "r²SCAN", "starting_structure": "a guess, made by putting other elements into a known structure and scaling its cell"}, "ground_state": {"method": "r²SCAN", "program": "dft", "energy_above_hull_meV_per_atom": 248, "magnetic_order": "antiferromagnetic"}, "notes_on_the_results": {"notes": ["With 2% less and more volume (steps of 0.02 in ln V), and the shape and atoms relaxed, in the same magnetic order, the pressure changes by +1.06 and −1.00 GPa, which is a bulk modulus of 51.4 GPa. Each 1% of volume changes a by 0.78%, b by 0.22% and c by 0.00%.", "The integral of the spin density's size, which is 0.61 μB per atom, changes by −5.01% when squeezed and by +4.56% when stretched, so d ln m/d ln V is 2.39."]}, "run_times": {"this_property": ["r²SCAN relaxation in a fixed cell, 8 runs (10 atoms, 432 k-points, spin-polarised): from 30 s (1 step) to 5.1 min (4 steps) on 16 vCPUs, summing to 13 min."]}}